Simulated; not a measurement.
{"formula": "Cs2NpTe3", "space_group": "Cmcm", "property": "Bader charges", "method": {"name": "r²SCAN+rVV10, with Bader's analysis of the density", "program": "our DFT code", "known_error": "In our tests on over 100 crystals, our DFT code's and VASP's mean charges of an element differed by 0.01 e in the median, and by about 0.3 e at most, in perchlorates, where our DFT code's match a calculation with all the electrons."}, "notes": ["Sites are numbered by element in the order of the structure's list, and are given only where an element's atoms differ by 0.05 e or more.", "A Bader charge is not an oxidation state: in a salt it's usually smaller, and in an alloy it also counts how the atoms share the space.", "Our own script averages the atoms' charges, and gives any maximum of the density on a bond between two like atoms of a non-metal or metalloid to those atoms.", "The values leave out spin–orbit coupling.", "The remaining notes are on the crystal's structure and ground state.", "A partly filled 5f shell has several states in r²SCAN, and a calculation can end in one that is up to 0.1 eV per atom above the lowest, with another gap and another ranking of the magnetic orders.", "The ground state's moments on neptunium are the spins alone, without the orbital moments that spin–orbit coupling brings. The real moments on neptunium, and their order, may be quite different, or they may vanish.", "The ground state's band edges weren't searched for again with spin–orbit coupling, so its gap with that may be too wide. The ground state's two gaps alone don't show whether spin–orbit coupling has inverted the bands.", "r²SCAN+rVV10 can choose the wrong magnetic order, or give one to a crystal that really has none."], "caution": "The crystal's structure or ground state is in some doubt; see the notes after the results.", "values": {"mean_charges_e": {"Cs": 0.78, "Np": 1.54, "Te": -1.03}, "charges_of_unlike_sites_e": {"Te1": -1.22, "Te2": -0.94}, "mean_basin_volumes_Å3": {"Cs": 42.7, "Np": 26.7, "Te": 55.4}}, "structure": {"cell": {"a": 14.541, "b": 10.955, "c": 7.052}, "sites": [["Cs", "8g", 0.1431, 0.1642, 0.25], ["Np", "4c", 0, 0.6009, 0.25], ["Te", "4c", 0, 0.8663, 0.25], ["Te", "8e", 0.3444, 0, 0]], "relaxed_in": "r²SCAN+rVV10", "starting_structure": "a calculated one, made by putting other elements into a structure from the Materials Project or the Crystallography Open Database and relaxing it with the learned potential PET-OMat"}, "ground_state": {"method": "r²SCAN+rVV10", "program": "our DFT code", "energy_above_hull_meV_per_atom": 129, "magnetic_order": "antiferromagnetic"}, "notes_on_the_results": {"notes": ["The remaining notes are on the crystal's structure and ground state.", "The crystal's relaxation moved far from the starting structure.", "The crystal's relaxation began in space group Cmc2_1 with 12 atoms in the primitive cell, and ended within 0.03 Å of the higher symmetry of space group Cmcm.", "Another structure of this formula, one from Alexandria in space group C2/m, lies 53 meV per atom below the crystal.", "In its magnetic order, a distortion strains the crystal by up to 0.6% and shifts atoms by up to 0.04 Å, which is averaged out in the structure that is given.", "In r²SCAN+rVV10, a gap as narrow as this crystal's is often half the real one, or less."]}, "run_times": {"this_property": ["Our DFT code, r²SCAN+rVV10 single point with Bader charges (24 atoms, 36 k-points, spin-polarised): 7.4 min on 16 vCPUs (Intel Xeon)."]}}